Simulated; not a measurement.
{"formula": "Sr3YCoO6", "space_group": "R-3c", "property": "surface energy and band edges", "of": {"face": "(1 1 -2 0)", "termination": "2 Sr, with 2 O at 0.21 Å beneath it as cut"}, "method": {"name": "r²SCAN+U (U = 2.3 eV on Co) on a slab, with HSE06 for the band edges that are marked so", "program": "dft", "known_error": "In our tests on ten faces, ionisation energies were on average 0.4 eV off in HSE06 and 0.8 in r²SCAN, and up to 1.1 and 1.7 too low (MgO), and seven faces' affinities 0.3 and 0.4 eV off on average, and up to 0.9 and 1.2; the surface energy is untested. No slab in those tests had a U."}, "notes": ["The cut breaks 25.7 Sr–O (2.56 to 2.70 Å) bonds per nm², for the two new faces together.", "With a U, the d or f electrons at a face may have several states, and no other was sought.", "The slab is bare and stoichiometric. A learned potential (PET-OMat) chose its cut and starting positions, from which r²SCAN+U relaxed it, with its middle held. A reconstruction may have been missed.", "The remaining notes are on the crystal's structure and ground state.", "In a compound of low-spin Fe, Co or Ni without moments, the gap in r²SCAN+U can be too wide as well as too narrow."], "caution": "Some of these results are doubtful; see the notes after them.", "values": {"surface_energy_J_per_m2": 1.05, "ionisation_energy_eV": 3.52, "electron_affinity_eV": 0.54, "ionisation_energy_hse06_eV": 4.24, "electron_affinity_hse06_eV": -0.09, "tensile_surface_stress_averaged_over_directions_N_per_m": 0.9, "outer_atoms_move_out_from_slab_middle_A": {"Sr": -0.19}}, "structure": {"cell": {"a": 9.689, "c": 11.137}, "sites": [["Sr", "18e", 0.3689, 0, 0.25], ["Y", "6a", 0, 0, 0.25], ["Co", "6b", 0, 0, 0], ["O", "36f", 0.0214, 0.1736, 0.393]], "relaxed_in": "r²SCAN+U (U = 2.3 eV on Co)", "starting_structure": "a guess, made by putting other elements into another crystal's structure, and relaxing or resizing it with learned potentials", "slab": {"atoms": 110, "thickness_A": 24.2, "surface_cell": {"a": 6.71, "b": 9.3, "gamma": 93.4}}}, "ground_state": {"method": "r²SCAN+U", "program": "dft", "energy_above_hull_meV_per_atom": 0, "magnetic_order": "none"}, "notes_on_the_results": {"notes": ["The band edges in HSE06 rest on its gap for the crystal, of 4.33 eV. If this gap lies between the filled and the empty d levels of Co, HSE06 may overstate it, since in pyrite it sets such levels over 1 eV farther apart than GW does (Zhang and Jiang, 2021, Front. Chem. 9, 747972)."]}, "run_times": {"this_property": ["The learned potential PET-OMat, first guess at the structure, which DFT may not use (22 atoms): 7 s on 4 vCPUs (AMD EPYC).", "The learned potential PET-OMat, screening and relaxations of candidate slabs, 5 runs: from 50 s (at most 128 atoms, 1 face) to 5.1 min (at most 128 atoms, 12 faces) on 16 vCPUs (AMD EPYC), summing to 12 min.", "r²SCAN+U relaxation in a fixed cell, 7 runs (cell with vacuum): from 24 s (66 atoms, 6 k-points, 4 steps) to 14 min (132 atoms, 18 k-points, 6 steps) on 16 vCPUs, summing to 28 min.", "r²SCAN+U single point, 28 runs: from 11 s (66 atoms, 4 k-points, cell with vacuum) to 31 min (132 atoms, 45 k-points, cell with vacuum) on 16 vCPUs, summing to 2.5 h.", "r²SCAN+U single point, 4 runs (22 atoms): from 25 s (54 k-points) to 47 s (63 k-points) on 4 vCPUs (Intel Xeon), summing to 2.2 min.", "r²SCAN+U single point with band energies, 3 runs (cell with vacuum): from 1.7 min (110 atoms, 9 k-points, bands at 17 k-points) to 45 min (132 atoms, 45 k-points, bands at 17 k-points) on 16 vCPUs (Intel Xeon), summing to 50 min.", "r²SCAN+U single point with band energies, 2 runs (22 atoms, bands at 1 k-point): 12 s (3×3×3 k-mesh) and 13 s (32 k-points) on 4 vCPUs (Intel Xeon).", "HSE06 single point with band energies (22 atoms, 32 k-points, bands at 1 k-point): 18 s on 16 vCPUs (AMD EPYC).", "HSE06 single point, 3 runs (cell with vacuum): from 53 s (66 atoms, 4 k-points) to 17 min (88 atoms, 6 k-points) on 16 vCPUs, summing to 19 min.", "Together these used 69 vCPU-hours.", "These runs were for 9 cuts of its faces together."]}}